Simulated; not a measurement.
{"formula": "LiAsSe2", "space_group": "Cc", "property": "point defect", "of": {"defect": "interstitial Li"}, "method": {"name": "r²SCAN supercell at one k-point, searched from several starting structures in PBEsol, corrected for its size, and set against HSE06's band edges", "program": "VASP 6.6.1, with our DFT code for the band edges and the permittivity, and pydefect 0.10.1 for the correction"}, "notes": ["Charges from +1 to −1 were calculated, in a supercell of 48 atoms whose images lie 10.7 Å apart. There, at one mean-value k-point, away from Γ, VASP relaxed six defect structures with PBEsol, and then, with r²SCAN, the best at each charge that the defect held. A relaxation stops, often at its first step in the second functional, once it is predicted to gain under 4 meV more in the first or 8 meV in the second, and that gain is counted. One that runs out of steps may have up to 50 meV left. The size correction (after Kumagai and Oba) uses a static permittivity of 10.9 to 18.7 by axis.", "Only its likeliest places were calculated, so a lower one may have been missed. Only the nearest neighbours are listed, so longer bonds may be left out."], "caution": "The crystal's structure or ground state is in some doubt; see the notes after the results.", "values": {"host_band_gap_eV": 1.28, "stable_charges": [1, 0], "transition_levels": [{"charges": "+1/0", "above_valence_band_eV": 1.26, "below_conduction_band_eV": 0.02, "kind": "shallow donor"}], "formation_energy_with_fermi_level_at_valence_band_top_eV": {"+1": -0.1, "0": 1.17}, "formation_energy_with_fermi_level_in_mid_gap_eV": 0.54, "growth_for_these_energies": {"favours_the_defect": "most", "chemical_potentials_from_elements_at_0_K_eV": {"Li": -2.01}, "in_equilibrium_with": ["elemental As", "solid Li₂Se from the Materials Project"]}, "opposite_growth": {"chemical_potentials_from_elements_at_0_K_eV": {"Li": -2.2}, "in_equilibrium_with": ["elemental Se", "solid As₂Se₃ from the Materials Project"], "adds_to_formation_energy_eV": 0.19}}, "structure": {"cell": {"a": 12.48, "b": 5.612, "c": 5.637, "beta": 112.72}, "sites": [["Li", "4a", 0, 0.2323, 0], ["As", "4a", 0.2155, 0.283, 0.6711], ["Se", "4a", 0.0136, 0.2634, 0.5193], ["Se", "4a", 0.2574, 0.2869, 0.2768]], "relaxed_in": "r²SCAN", "starting_structure": "a measured one from the Crystallography Open Database"}, "ground_state": {"method": "r²SCAN", "program": "our DFT code", "energy_above_hull_meV_per_atom": 0, "magnetic_order": "none"}, "notes_on_the_results": {"notes": ["Aligned by the mean electrostatic potential, HSE06's valence-band top lies 0.21 eV below r²SCAN's, and its conduction-band bottom 0.15 eV above r²SCAN's, whose gap is 0.92 eV with the supercell's settings. Unless it is said below, a deep level stays put while those edges move, so its depth changes by that edge's shift.", "The level (+1/0) is shallow: no deeper state of its electron was found by a search that began in PBEsol, and a hydrogen-like model with a calculated band mass of 0.36 free-electron masses binds it by roughly 0.022 eV.", "At a charge of +1, it has 4 Se at 2.47 to 2.65 Å, 2 Li at 2.83 Å and 1 As at 2.83 Å.", "From its element at 0 K, whatever else that would form, it costs 2.01 eV less.", "With the Fermi level less than 0.10 eV above the valence-band top its energy is below zero, so it would form until it had pushed the Fermi level back.", "The remaining notes are on the crystal's structure and ground state.", "Learned potentials relaxed some other structures of this formula and put them higher, and DFT didn't calculate them, so one may still be lower.", "At its size, the gap in r²SCAN is typically 20 to 40% too narrow, by our tests, and can be under half the real one."], "on_the_method": {"known_error": "This sort of defect wasn't checked systematically, but donors' levels deeper than 0.1 eV were 0.4 eV from measured ones on average, and anion vacancies' 0.6 eV; formation energies were 0.5 eV off for Schottky and Frenkel pairs, nearly all in halides, and a like calculation of neutral oxygen vacancies was 0.8 eV off."}}, "run_times": {"this_property": ["Our DFT code, r²SCAN single point (8 atoms, 48 k-points): 11 s on 4 vCPUs (AMD EPYC).", "Our DFT code, HSE06 single point with band energies (8 atoms, 100 k-points, bands at 3 k-points): 2.2 min on 16 vCPUs (AMD EPYC).", "Our DFT code, r²SCAN single point with band energies (8 atoms, 5×5×5 k-mesh, bands at 4 k-points): 14 s on 4 vCPUs (AMD EPYC).", "Our DFT code, r²SCAN DFPT Γ-point phonons, permittivity and Born charges with their ground state (8 atoms, 128 k-points, 432-point k-mesh for the density and further k-points of its own for the field's response): 2.6 min on 16 vCPUs (AMD EPYC).", "pydefect, finite-size charge corrections, 6 runs: 3 to 4 s each on 4 vCPUs (AMD EPYC), summing to 22 s.", "Its runs, timed or not, include those on the perfect crystal, and any on an element, but not those behind its hull of competing phases."]}}